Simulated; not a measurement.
{"formula": "BiTa3O9", "space_group": "P2_1/m", "property": "large polarons", "method": {"name": "r²SCAN, by Fröhlich's model and Feynman's solution of it, from the band masses, the Born charges and the vibrations at Γ", "program": "dft", "known_error": "In our tests on six simple semiconductors and halides, the electrons' coupling lay within 20% of the value that follows from measurements in five (listed by Devreese, arXiv:cond-mat/0004497) and was half of it in CuCl (whose measured phonon we took from memory), and holes, edges of d or f bands and compounds of Pb, Bi or Po weren't tested."}, "notes": ["The values leave out spin–orbit coupling.", "The remaining notes are on the crystal's structure and ground state.", "With spin–orbit coupling a gap in r²SCAN is usually too narrow, so it needn't be nearer the real one than the gap without."], "caution": "Some of these results are doubtful; see the notes after them.", "structure": {"cell": {"a": 5.393, "b": 7.545, "c": 8.25, "beta": 92.55}, "sites": [["Bi", "2e", 0.0409, 0.25, 0.438], ["Ta", "2a", 0, 0, 0], ["Ta", "4f", 0.4729, 0.0062, 0.6995], ["O", "2e", 0.087, 0.25, 0.9838], ["O", "2e", 0.3518, 0.25, 0.6601], ["O", "2e", 0.435, 0.25, 0.3122], ["O", "4f", 0.1573, 0.5563, 0.789], ["O", "4f", 0.2664, 0.537, 0.4681], ["O", "4f", 0.3176, 0.55, 0.1228]], "relaxed_in": "r²SCAN", "starting_structure": "a calculated one from the Alexandria database"}, "values": {"electron_frohlich_coupling": null, "electron_polaron_binding_meV": null, "electron_polaron_mass_m_e": null, "hole_frohlich_coupling": null, "hole_polaron_binding_meV": null, "hole_polaron_mass_m_e": null, "mean_longitudinal_polar_phonon_meV": null}, "ground_state": {"method": "r²SCAN", "program": "dft", "energy_above_hull_meV_per_atom": 11, "magnetic_order": "none"}, "notes_on_the_results": {"notes": ["A vibration at Γ is imaginary, at 64i cm⁻¹, so the crystal would distort. That vibration's kinetic energy is 79% Ta and 19% O. The model can't be solved with that vibration. ε∞, which doesn't depend on the vibrations, is 5.51.", "The remaining notes are on the crystal's structure and ground state.", "Without spin–orbit coupling, a wide gap in r²SCAN of an oxide of Bi is typically within about 10% of the measured edge of absorption."]}, "run_times": {"this_property": ["r²SCAN DFPT Γ-point phonons, permittivity and Born charges with their ground state (26 atoms, 24 k-points, further k-points of its own for the field's response): 83 s on 16 vCPUs (AMD EPYC).", "r²SCAN single point with band energies, 2 runs (26 atoms, 24 k-points, bands at 105 k-points): 19 s each on 16 vCPUs (AMD EPYC).", "r²SCAN single point with band energies, 5 runs (26 atoms, 24 k-points): from 10 s (bands at 5 k-points) to 13 s (bands at 15 k-points) on 4 vCPUs (AMD EPYC), summing to 60 s.", "Together these used 36 vCPU-minutes."]}}